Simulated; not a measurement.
{"formula": "Ba2PdPt2", "space_group": "C2/c", "property": "optical response and colour of a metal", "method": {"name": "r²SCAN", "program": "dft", "known_error": "In our tests on 21 metals, its reflectance near 633 nm missed the measured one by 4 percentage points in the median, but by 19 to 28 in copper, TiN and AuAl₂, and in an earlier test by 38 in VN."}, "notes": ["The spectrum is that of independent particles, without local fields or spin–orbit coupling. The free electrons' damping isn't calculated, but taken as 0.1 eV. The transitions between bands are smeared by 0.1 eV, and their lifetimes, which would smooth peaks and dips, are left out.", "A reflectance is a flat surface's at normal incidence, and the colour is that of its mirror reflection in daylight. They and ε are means over polarisations. The film is free-standing and has that mean ε, and the sunlight is AM1.5G. The sphere is far smaller than the wavelength, and a value for a range is a mean over photon energy.", "The lowest plasmon is taken as the first energy at which ε₁ rises through zero with an ε₂ under 2, or under 5 if that zero is sharp. The strongest peak of energy loss can lie far higher. Over 8 eV ε₁ often grazes zero, so the plasmon can be many eV wide, and another zero could have counted. Its energy hasn't been tested against measurement."], "structure": {"cell": {"a": 9.673, "b": 5.996, "c": 8.919, "beta": 102.32}, "sites": [["Ba", "8f", 0.1524, 0.1331, 0.1554], ["Pd", "4e", 0, 0.6243, 0.25], ["Pt", "8f", 0.129, 0.368, 0.5063]], "relaxed_in": "r²SCAN", "starting_structure": "a calculated one from the Alexandria database"}, "values": {"unscreened_plasma_energy_of_free_electrons_eV": 1.94, "least_unscreened_plasma_energy_over_polarisations_eV": 1.44, "polarisation_of_plasmon_and_onset": "in the direction in which the crystal conducts best", "lowest_plasmon_eV": 23.13, "interband_onset_eV": null, "reflectance_percent": {"450 nm": 42, "550 nm": 44, "633 nm": 45, "650 nm": 45}, "permittivity_at_633_nm": {"ε1": 4.5, "ε2": 15}, "interband_ε2": {"0.5 eV": 24, "0.75 eV": 30, "1 eV": 22, "1.25 eV": 17, "1.5 eV": 17, "2 eV": 15, "3 eV": 11, "5 eV": 6.4}, "colour_CIELAB": {"L*": 72, "a*": 1, "b*": 2, "C*": 2}, "sunlight_absorbed_by_an_opaque_piece_percent": 53, "daylight_through_a_10_nm_film_percent": 32, "width_of_hyperbolic_range_eV": 0.0, "absorption_of_a_small_sphere_in_water_um2_per_um3": {"400 to 700 nm": 15, "700 to 1350 nm": 5.8}, "mean_interband_ε2_from_800_to_2500_nm": 22}, "ground_state": {"method": "r²SCAN", "program": "dft", "energy_above_hull_meV_per_atom": 74, "magnetic_order": "none"}, "notes_on_the_results": {"notes": ["The free electrons' plasma energy is 1.94 eV (2.3 at 26° from a, 2.0 at 39° from c and 1.4 along b). The plasmon is given for light polarised in the direction in which the crystal conducts best. That polarisation's ε₁ first rises through zero at 0.39 eV, but with an ε₂ of 54 that is too damped to count as a plasmon. The lowest zero that is sharp, or has little loss, is the plasmon at 23.13 eV.", "Up to 8 eV, the mean ε₂ of the transitions between bands has a local peak of 30 at 0.7 eV. For light polarised in the direction in which the crystal conducts best, the ε₂ of the transitions between bands is already over 1 at 0.3 eV, the lowest energy that is looked at, so no onset is given. A clear window, in which it stays under 1 just above the plasmon, is looked for only where the plasmon lies under 5 eV.", "At 633 nm, by axis, ε is 1.8 + 20i at 17° from c, 5.8 + 13i at 30° from a and 5.9 + 13i along b. Depending on the polarisation, the reflectance runs from 41 to 52%, a contrast of 11 points.", "The absorption of a small sphere of it in water has no strong, clear peak between 0.5 and 5 eV, but rises to 79 μm² per μm³ by 5 eV. The sphere's plasmon needs ε₁ near −3.5 and a small ε₂.", "From 2.13 eV to 4.31 eV, ε₁ is negative for one polarisation and positive for another, and that is the widest of several such stretches. But to count as hyperbolic it has to be larger in size than ε₂ in both, and no such range is 0.05 eV wide. Within that stretch it comes nearest at 3.81 eV, where ε is −2.2 + 9.3i at 38° from a and 3.0 + 13i along b."]}, "run_times": {"this_property": ["r²SCAN single point with independent-particle optics (10 atoms, 256 k-points, 195 bands, k·p interpolation between the k-points): 84 s on 16 vCPUs (Intel Xeon)."]}}